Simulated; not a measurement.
{"material": "amorphous SiO₂/largely crystalline HfO₂ with an oxide layer of 50% Tc and 50% Yb", "family": "dipole layers between amorphous silica and largely crystalline hafnia", "design": {"dopant": "Tc", "codopant": "Yb", "share": 50}, "added_cations_1e14_per_cm2": {"Tc": 3.63, "Yb": 3.63}, "method": "Learned potentials made this structure. NEP89 quenched the two films, and PET-MAD relaxed them, and then, with every mass set to 25 u, melted the middle of the stack at 5000 K, held it at 3200 K for 4.5 ps, cooled it to 1400 K in 9 ps and then to 100 K, and relaxed it. r²SCAN in VASP at 420 eV (PAW, Γ point, dipole correction) then relaxed it for up to 12 steps, towards 0.12 eV/Å. Atoms tagged 0 stayed where the potentials put them, and those tagged 2 moved as one body. A threshold shift is the vacuum step of a blank, which is the same stack with a layer of HfO₂, less this stack's. The learned potential is poor for open 4f shells, so it melted Lu in place of Yb, and only the DFT relaxation tells the two apart. There Yb is trivalent, with its 4f electrons held in the core, so their levels are left out of the gap. In trials with Tc alone, no chain of bonds joined the silica to the hafnia in 8 of 11 cells. The shift of such a cell is that of two separate faces with the oxide between them, and not of a bonded gate stack. Our DFT code has no PAW file of Eu, Gd or Yb with 4f in the core, so VASP calculated these cells. The undoped ones are our DFT code's.", "check_against_measurements": "This method missed its check: for six elements, differences between mean shifts were 0.32 V off, where 0.25 was allowed and predicting no change gives 0.44. That supports a large change's direction, and not its size. The other quantities are unchecked. No measured shift was compared for Tc. No measured shift was compared for Yb.", "limits": "There is no silicon channel, gate metal or fixed charge, and the layer was put at the interface by hand. The potentials have no explicit long-range electrostatics. PET-MAD's energies favour large dipoles more than r²SCAN's do, so it probably exaggerates differences between layers. The slab's free faces can set its gap. The melt's height is fixed by an assumed volume for each oxide, which the added thickness mostly repeats.", "note": "This is one small glass. Its step scatters from glass to glass by 0.6 to 1.2 V, depending on the layer, so only the mean of many is a prediction. A state's shares are of its weight inside VASP's PAW spheres, and another division would give other shares.", "zero_of_the_shifts": "The blank only adds HfO₂ to HfO₂, which should shift nothing, yet its vacuum step lies 0.26 ± 0.05 V from that of the stack with no layer, for an unknown cause. So the zero of these shifts is unsure by about that much, and those from the blank were mostly more negative than the measured ones.", "r2SCAN": {"vacuum_step_hafnia_less_silica_eV": -0.818, "slab_gap_eV": 1.006, "highest_filled_state_shares": {"Si": 0.0, "O": 0.95, "Hf": 0.05, "Yb": 0.0, "Tc": 0.0}, "lowest_empty_state_shares": {"Si": 0.0, "O": 0.35, "Hf": 0.01, "Yb": 0.03, "Tc": 0.61}, "threshold_shift_V": -0.787, "largest_force_left_eV_per_angstrom": 0.655, "dopants": {"Tc": {"effective_coordination_number": 4.0, "oxygen_bond_angstrom": 1.725, "share_of_its_oxygens_on_Si": 0.12, "share_of_its_oxygens_on_Hf": 0.24}, "Yb": {"effective_coordination_number": 5.56, "oxygen_bond_angstrom": 2.212, "share_of_its_oxygens_on_Si": 0.22, "share_of_its_oxygens_on_Hf": 0.52}}, "Si_O_Si_bridges": 43, "oxygens_on_one_Si": 10, "O_O_bonds": 0}, "structure_from_the_learned_potentials": {"cell_angstrom": [10.5, 10.5, 31.0], "elements": "Si Si O O Si O O Si O Si Si Si O O O O Si Si O O O O Si O O O O O Si O Si O O O O O Si O Si O Si O O O O O O O O O Si O Si Si Si Si O Si O O O O O Si Si O O O O O O Si O Hf O Hf O O O O O O O O O Hf O Hf Hf O O O O O O Hf Hf O Hf Hf O O O O O O Hf Hf O Hf Hf Hf O O Hf O Hf O O Hf O Hf O O Hf Hf O Hf O O O O O O Hf O O O O Hf O Hf O O O O O Yb Yb O Yb O Tc O Tc Tc O O O O Tc O O O Yb O O O O O O O", "tags": "0110000100011010001011010101101001010110101110000001011100011110110101012221211111212112122112121111211222211121222122222222121122211122112211111111111111111111111111111111", "positions_angstrom": [[4.136, 7.156, 6.479], [6.274, 7.817, 12.51], [7.846, 3.006, 11.487], [8.192, 3.64, 8.797], [0.783, 10.255, 6.131], [3.46, 0.611, 9.163], [5.888, 6.121, 8.698], [3.845, 6.537, 11.722], [10.328, 5.417, 8.076], [1.398, 2.364, 6.624], [1.23, 7.497, 6.05], [4.987, 3.824, 14.558], [7.448, 7.489, 11.425], [1.045, 3.868, 6.2], [2.903, 2.73, 10.494], [9.166, 0.664, 8.996], [3.33, 0.616, 7.555], [4.938, 7.411, 9.094], [5.078, 2.95, 15.896], [4.761, 0.127, 7.016], [6.048, 1.119, 11.92], [9.549, 8.594, 15.371], [5.347, 4.935, 7.675], [3.481, 0.44, 11.803], [4.253, 4.158, 8.585], [0.818, 6.748, 15.064], [7.31, 9.97, 7.232], [1.182, 6.376, 10.122], [8.883, 6.886, 10.926], [4.71, 5.647, 6.36], [8.723, 3.723, 10.325], [0.608, 2.029, 8.005], [0.932, 1.259, 5.495], [1.135, 0.791, 10.331], [3.703, 7.352, 8.038], [3.665, 5.084, 11.081], [5.804, 9.42, 7.3], [5.494, 3.316, 10.641], [3.828, 0.113, 18.926], [8.168, 1.87, 6.85], [10.491, 1.556, 9.436], [9.794, 10.191, 6.727], [5.161, 6.641, 12.7], [5.516, 9.196, 12.289], [2.413, 6.99, 12.343], [0.265, 6.257, 5.607], [1.03, 7.616, 7.679], [5.348, 8.243, 6.232], [2.071, 10.156, 7.149], [5.714, 8.797, 8.804], [7.937, 3.423, 7.224], [10.098, 2.867, 10.303], [8.584, 0.428, 7.474], [2.738, 1.11, 10.512], [4.049, 3.818, 10.163], [0.989, 6.345, 11.763], [6.418, 3.913, 7.047], [10.377, 4.962, 6.513], [2.784, 7.264, 5.622], [4.303, 7.531, 10.54], [10.091, 7.217, 11.993], [8.802, 5.278, 10.763], [5.876, 3.314, 13.303], [0.256, 6.779, 8.844], [4.912, 0.184, 12.621], [4.783, 5.731, 17.396], [2.973, 2.084, 6.926], [9.404, 7.471, 9.48], [0.846, 8.879, 5.28], [0.812, 4.954, 12.519], [8.918, 4.305, 6.269], [6.319, 2.697, 11.873], [3.575, 0.264, 25.656], [10.195, 7.262, 24.193], [6.061, 2.013, 23.893], [8.542, 5.609, 21.656], [6.059, 5.512, 23.9], [4.824, 7.385, 22.03], [9.86, 0.602, 19.423], [4.684, 3.704, 22.074], [4.399, 10.423, 17.466], [9.499, 5.644, 19.905], [0.81, 9.01, 23.9], [2.007, 2.566, 17.309], [0.808, 5.513, 23.906], [0.647, 9.555, 18.918], [7.396, 10.198, 15.831], [2.282, 2.013, 25.285], [5.93, 8.573, 20.715], [8.824, 3.761, 25.661], [8.784, 2.018, 23.697], [4.918, 4.114, 19.407], [9.977, 0.23, 22.084], [3.537, 2.019, 23.701], [10.381, 3.207, 19.586], [10.195, 3.762, 24.19], [3.64, 2.035, 21.497], [2.216, 0.204, 18.863], [1.056, 4.804, 20.613], [9.739, 4.367, 18.082], [6.06, 9.011, 23.897], [7.872, 2.01, 20.498], [2.29, 3.244, 20.495], [3.536, 9.01, 23.704], [3.573, 3.762, 25.659], [8.782, 5.511, 23.704], [2.281, 5.511, 25.289], [2.877, 9.472, 21.737], [1.079, 8.884, 20.716], [9.728, 1.99, 21.097], [2.281, 9.011, 25.288], [9.343, 8.867, 21.483], [8.824, 0.265, 25.651], [8.822, 7.262, 25.663], [7.53, 9.01, 25.285], [4.416, 1.432, 19.699], [10.198, 0.262, 24.184], [6.382, 3.761, 25.71], [3.532, 5.511, 23.703], [7.532, 2.013, 25.281], [3.572, 7.261, 25.658], [4.948, 0.263, 24.186], [6.385, 0.264, 25.711], [1.132, 3.76, 25.716], [4.82, 5.517, 21.038], [7.53, 5.511, 25.288], [6.978, 4.62, 20.983], [7.839, 0.152, 19.242], [1.135, 0.263, 25.711], [1.132, 7.264, 25.72], [6.382, 7.263, 25.713], [0.87, 2.278, 14.77], [4.625, 0.145, 22.09], [4.855, 0.413, 14.198], [4.944, 3.762, 24.185], [8.784, 9.008, 23.702], [2.12, 0.706, 21.739], [10.102, 7.103, 22.124], [0.81, 2.014, 23.897], [4.945, 7.26, 24.187], [7.49, 9.934, 21.096], [6.69, 3.256, 19.322], [10.1, 3.918, 22.0], [7.735, 4.506, 18.21], [9.697, 6.437, 17.387], [8.679, 10.224, 13.395], [1.15, 5.202, 18.632], [7.86, 7.035, 18.821], [5.54, 0.925, 16.14], [5.9, 5.238, 14.932], [1.479, 4.497, 14.381], [7.728, 7.424, 21.223], [0.919, 6.463, 16.742], [0.237, 4.495, 16.247], [5.577, 6.519, 16.124], [0.65, 1.924, 16.448], [1.259, 8.004, 17.588], [2.472, 5.616, 16.627], [2.907, 5.714, 20.472], [7.097, 7.91, 13.967], [8.191, 9.226, 14.641], [9.592, 2.384, 17.067], [5.805, 6.776, 19.722], [6.842, 1.547, 18.141], [3.114, 4.276, 18.401], [7.05, 7.203, 16.719], [4.034, 9.299, 19.979], [9.241, 8.691, 19.342], [6.701, 9.042, 18.844], [3.506, 4.271, 14.19], [4.577, 7.712, 15.513], [0.604, 0.229, 16.651]]}, "structure_after_r2SCAN": {"cell_angstrom": [10.5, 10.5, 31.0], "elements": "Si Si O O Si O O Si O Si Si Si O O O O Si Si O O O O Si O O O O O Si O Si O O O O O Si O Si O Si O O O O O O O O O Si O Si Si Si Si O Si O O O O O Si Si O O O O O O Si O Hf O Hf O O O O O O O O O Hf O Hf Hf O O O O O O Hf Hf O Hf Hf O O O O O O Hf Hf O Hf Hf Hf O O Hf O Hf O O Hf O Hf O O Hf Hf O Hf O O O O O O Hf O O O O Hf O Hf O O O O O Yb Yb O Yb O Tc O Tc Tc O O O O Tc O O O Yb O O O O O O O", "tags": "0110000100011010001011010101101001010110101110000001011100011110110101012221211111212112122112121111211222211121222122222222121122211122112211111111111111111111111111111111", "positions_angstrom": [[4.136, 7.156, 6.479], [6.228, 7.797, 12.379], [7.88, 2.904, 11.43], [8.192, 3.64, 8.797], [0.783, 10.255, 6.131], [3.46, 0.611, 9.163], [5.888, 6.121, 8.698], [3.761, 6.584, 11.67], [10.328, 5.417, 8.076], [1.398, 2.364, 6.624], [1.23, 7.497, 6.05], [4.947, 3.637, 14.423], [7.369, 7.47, 11.267], [1.045, 3.868, 6.2], [2.98, 2.709, 10.522], [9.166, 0.664, 8.996], [3.33, 0.616, 7.555], [4.938, 7.411, 9.094], [4.859, 2.922, 15.876], [4.761, 0.127, 7.016], [5.9, 1.182, 11.751], [9.532, 8.443, 15.287], [5.347, 4.935, 7.675], [3.407, 0.362, 11.787], [4.253, 4.158, 8.585], [0.713, 6.571, 14.702], [7.31, 9.97, 7.232], [1.168, 6.439, 10.126], [8.834, 6.865, 10.87], [4.71, 5.647, 6.36], [8.738, 3.706, 10.311], [0.608, 2.029, 8.005], [0.932, 1.259, 5.495], [1.13, 0.8, 10.326], [3.703, 7.352, 8.038], [3.507, 5.181, 10.955], [5.804, 9.42, 7.3], [5.486, 3.595, 10.858], [4.028, -0.339, 18.522], [8.168, 1.87, 6.85], [10.49, 1.557, 9.43], [9.794, 10.191, 6.727], [5.103, 6.643, 12.621], [5.547, 9.229, 12.278], [2.354, 7.037, 12.337], [0.265, 6.257, 5.607], [1.03, 7.616, 7.679], [5.348, 8.243, 6.232], [2.071, 10.156, 7.149], [5.714, 8.797, 8.804], [7.937, 3.423, 7.224], [10.136, 2.89, 10.284], [8.584, 0.428, 7.474], [2.731, 1.098, 10.506], [4.045, 3.874, 10.188], [0.941, 6.368, 11.754], [6.418, 3.913, 7.047], [10.377, 4.962, 6.513], [2.784, 7.264, 5.622], [4.279, 7.597, 10.526], [10.009, 7.188, 11.981], [8.76, 5.253, 10.763], [6.2, 3.156, 13.468], [0.256, 6.779, 8.844], [4.868, 0.2, 12.54], [4.494, 6.032, 17.27], [2.973, 2.084, 6.926], [9.379, 7.453, 9.444], [0.846, 8.879, 5.28], [0.809, 4.911, 12.374], [8.918, 4.305, 6.269], [6.357, 2.712, 11.894], [3.821, -0.231, 25.159], [10.44, 6.766, 23.696], [6.307, 1.517, 23.396], [8.795, 5.156, 21.197], [6.304, 5.016, 23.403], [4.979, 6.92, 21.551], [10.122, 0.182, 18.968], [4.936, 3.206, 21.535], [4.62, 10.06, 17.049], [9.692, 5.192, 19.413], [1.055, 8.515, 23.404], [2.147, 2.161, 16.902], [1.053, 5.017, 23.409], [0.858, 9.106, 18.494], [7.492, 10.228, 15.343], [2.528, 1.518, 24.788], [6.163, 8.209, 20.374], [9.069, 3.266, 25.164], [9.03, 1.522, 23.2], [5.13, 3.738, 18.831], [10.239, -0.236, 21.595], [3.783, 1.524, 23.204], [10.619, 2.782, 19.085], [10.44, 3.267, 23.693], [3.809, 1.538, 21.093], [2.416, -0.255, 18.429], [1.274, 4.311, 20.09], [9.889, 3.946, 17.651], [6.305, 8.516, 23.4], [8.192, 1.593, 20.071], [2.288, 2.681, 20.453], [3.781, 8.515, 23.207], [3.818, 3.266, 25.162], [9.027, 5.016, 23.208], [2.526, 5.015, 24.792], [3.137, 8.88, 21.271], [1.295, 8.386, 20.247], [10.055, 1.55, 20.651], [2.526, 8.515, 24.791], [9.58, 8.414, 21.054], [9.069, -0.231, 25.154], [9.068, 6.766, 25.166], [7.775, 8.515, 24.788], [4.578, 1.004, 19.29], [10.443, -0.233, 23.687], [6.628, 3.265, 25.214], [3.778, 5.016, 23.206], [7.777, 1.518, 24.784], [3.818, 6.766, 25.161], [5.193, -0.233, 23.69], [6.63, -0.232, 25.214], [1.378, 3.265, 25.22], [5.027, 5.057, 20.54], [7.775, 5.015, 24.791], [7.18, 4.228, 20.532], [8.091, -0.243, 18.878], [1.38, -0.232, 25.214], [1.378, 6.769, 25.224], [6.627, 6.767, 25.216], [0.993, 1.825, 14.375], [4.943, -0.462, 21.583], [4.85, 0.517, 14.096], [5.19, 3.266, 23.688], [9.029, 8.513, 23.206], [2.406, 0.096, 21.355], [10.333, 6.612, 21.633], [1.055, 1.518, 23.4], [5.19, 6.764, 23.69], [7.764, 9.52, 20.709], [6.892, 2.856, 18.987], [10.276, 3.494, 21.506], [7.902, 4.026, 17.784], [9.803, 6.034, 16.972], [8.957, 9.906, 13.06], [1.378, 4.75, 18.068], [8.022, 6.649, 18.462], [5.663, 0.88, 16.015], [5.49, 5.205, 14.831], [1.562, 4.017, 14.039], [7.961, 6.993, 20.766], [0.983, 6.078, 16.282], [0.284, 4.123, 15.793], [5.387, 6.576, 15.943], [0.837, 1.44, 16.056], [1.483, 7.498, 17.197], [2.534, 5.185, 15.849], [3.133, 5.142, 19.881], [7.156, 7.8, 13.792], [8.308, 9.088, 14.354], [9.791, 1.923, 16.647], [6.026, 6.38, 19.313], [7.041, 1.17, 17.781], [3.419, 4.048, 17.654], [6.986, 6.935, 16.455], [4.256, 8.812, 19.493], [9.443, 8.302, 18.897], [6.899, 8.685, 18.513], [3.573, 3.724, 13.636], [4.646, 7.885, 15.243], [0.851, -0.246, 16.256]]}, "run_times": ["melt and quench of 2 cells with the learned potential PET-MAD, 64 runs (172 atoms): 3,918 to 6,129 s each on 4 vCPUs (AMD EPYC).", "r²SCAN relaxation in VASP, 125 runs (172 atoms): 1,512 to 23,569 s each on 16 vCPUs (AMD EPYC, Intel Xeon).", "HSE06 single point in VASP, 4 runs (172 atoms): 1,584 to 2,868 s each on 16 vCPUs (AMD EPYC).", "r²SCAN relaxation in VASP, with no result as it passed its time limit, 2 runs: 24,004 s each on 16 vCPUs (AMD EPYC)."]}